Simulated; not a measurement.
{"formula": "ScZr2Sn", "space_group": "Cmcm", "property": "orbital make-up of the electronic states", "method": {"name": "r²SCAN, with Löwdin's projections of the states", "program": "our DFT code", "known_error": "In our tests on 61 crystals, our DFT code and VASP agreed within 0.05 eV on a centre and 1 point on a share nine times in ten, but another choice of orbitals often changes a share by 10 to 60% of itself, and typically moves a centre by 0.1 eV, or by 0.3 for an early metal's d and 0.7 for a metal's p."}, "notes": ["Our DFT code projects the states on free atoms' orbitals, made orthogonal by Löwdin's method, and our own script averages over energy, so counts and shares are approximate.", "A shell's centre is the mean energy of the middle 80% of its filled states, over all its element's atoms, and its marks are the means around their 10% and 90% points. Its count includes its share of the bonds, so a formally empty shell has one too.", "Energies are from the Fermi level, and states are counted down to −17 eV. A shell may have gaps between its marks, so its centre is a mean and needn't be a level. Weight in a distant band can pull a mark far out, and the centre too.", "Densities of states are of both spins, and are converged to about 5%, except beside narrow peaks and in dips. Those at the Fermi level are averaged over about 0.1 eV, so beside a steep edge they take in its tail.", "The rest of the states lies in shells that aren't named, such as most elements' outer s, or in no orbital, as between the atoms. Most metals' empty p shells aren't projected on, so their neighbours' counts and shares take in part of that weight.", "The d shell of Sc is wide enough to take in part of the neighbours' states, so its weight in the filled states and at the Fermi level can be too high.", "These states are calculated without spin–orbit coupling, which would split Sn 5p."], "structure": {"cell": {"a": 4.286, "b": 20.721, "c": 4.294}, "sites": [["Sc", "4c", 0, 0.1896, 0.25], ["Zr", "4c", 0, 0.5556, 0.25], ["Zr", "4c", 0, 0.9421, 0.25], ["Sn", "4c", 0, 0.3331, 0.25]], "relaxed_in": "r²SCAN", "starting_structure": "a calculated one from the Alexandria database"}, "values": {"filled_shells": {"Sc 3d": {"electrons_per_atom": 1.7, "centre_eV": -1.5, "lower_mark_eV": -4.6, "upper_mark_eV": -0.4}, "Zr 4d": {"electrons_per_atom": 3.1, "centre_eV": -1.36, "lower_mark_eV": -2.9, "upper_mark_eV": -0.3}, "Sn 5s": {"electrons_per_atom": 1.4, "centre_eV": -7.62, "lower_mark_eV": -8.3, "upper_mark_eV": -5.3}, "Sn 5p": {"electrons_per_atom": 3.4, "centre_eV": -2.22, "lower_mark_eV": -3.8, "upper_mark_eV": -0.8}}, "states_at_the_fermi_level_per_eV_per_atom": 0.43, "mean_states_per_eV_per_atom_in_ranges_from_the_fermi_level": {"−1.5 to 0 eV": 1.03, "−0.3 to 0 eV": 0.57, "0 to 0.3 eV": 0.7, "0 to 1.5 eV": 0.91}, "shares_at_the_fermi_level_percent": {"Zr 4d": 61, "Sc 3d": 22, "Sn 5p": 6, "the rest": 10}, "states_at_the_fermi_level_per_eV_per_atom_of_its_element": {"Sc 3d": 0.39, "Zr 4d": 0.53, "Sn 5s": 0.008, "Sn 5p": 0.099}}, "ground_state": {"method": "r²SCAN", "program": "our DFT code", "energy_above_hull_meV_per_atom": 10, "magnetic_order": "none"}, "notes_on_the_results": {"notes": ["Within 1.5 eV of the Fermi level the density of states, per eV and atom and averaged over about 0.1 eV, is highest (1.43) at −1.10 eV. It stays above half of that from −2.08 to −0.23 eV, which reaches beyond those 1.5 eV. Within 1.5 eV of the Fermi level it is lowest (0.41) at −0.05 eV."]}, "run_times": {"this_property": ["Our DFT code, r²SCAN single point with density of states (8 atoms, 648 k-points, 3,840-point k-mesh for the density of states): 37 s on 16 vCPUs (AMD EPYC)."]}}